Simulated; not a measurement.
{"formula": "PaGeO4Br", "space_group": "C2/m", "property": "relaxed structure and formation energy", "method": {"name": "r²SCAN", "program": "dft", "known_error": "On compounds of Pa to Cm in our tests, with or without rVV10, it missed over 50 measured formation enthalpies by 0.07 to 0.08 eV per atom and 147 volumes by 2.2% on average. Its competing phases and elements may have used any of our builds. Put on one zero, their energies agreed within 0.13 meV per atom in nine of ten, but about one magnetic run in fifty ended in another state."}, "notes": ["A learned potential took the relaxation's first steps, and DFT finished it. No distortion of lower symmetry was looked for, except any that an order of spins or orbitals brings, so the crystal may be unstable against one.", "The values with spin–orbit coupling rest on a further run, with no atom moved. All the others leave it out. With Pa to Cm we haven't tested the coupling's effect on the formation energy against measurement, and it can differ much between functionals and between programs.", "The hull is built from a list of measured and predicted phases of these elements, in the same method. Most of those were relaxed by a learned potential and then loosely by DFT, which in a few left the potential's cell as it was.", "In our tests the cohesive energies of Th to Cm missed by up to 1 eV per atom.", "A label such as O1 counts that element's sites, in the structure's order.", "Our list of phases has no other structure of this formula, so none was compared.", "Few compounds of Pa have been made, so a missing competing phase is likelier than usual.", "Protactinium has no stable isotope, so this crystal is radioactive.", "Where empty 5f levels set the gap, that in r²SCAN can be far narrower than a hybrid functional's, and we haven't tested it against measurement.", "With spin–orbit coupling a gap in r²SCAN is usually too narrow, so it needn't be nearer the real one than the gap without."], "values": {"formation_energy_eV_per_atom": -2.578, "energy_above_hull_meV_per_atom": 64, "cohesive_energy_eV_per_atom": 5.86, "band_gap_eV": 2.04, "gap_is_direct": true, "least_direct_gap_eV": 2.04, "density_g_per_cm3": 6.41, "volume_Å3_per_atom": 16.55, "magnetic_order": "none", "formation_energy_with_spin_orbit_eV_per_atom": -2.591, "band_gap_with_spin_orbit_eV": 1.85, "least_direct_gap_with_spin_orbit_eV": 1.88, "dimensions_of_bonding": 3, "is_polar": false, "nearest_neighbours_Å": {"Ge–O": 1.73, "Pa–O": 2.09, "Pa–Br": 2.96}, "neighbours": {"Pa": "6 O (4 at 2.09 to 2.20 and 2 at 2.58 Å) and 2 Br at 2.96 and 3.03 Å [distorted PaO₆Br₂ triangular dodecahedron]", "Ge": "4 O (2 at 1.73 and 2 at 1.77 Å) [GeO₄ tetrahedron, angles 96 to 113°]", "O1": "1 Ge at 1.73 Å and 1 Pa at 2.09 Å", "O2": "1 Ge at 1.73 Å and 1 Pa at 2.10 Å", "O3": "1 Ge at 1.77 Å and 2 Pa at 2.20 and 2.58 Å", "Br": "2 Pa at 2.96 and 3.03 Å (111° apart)"}, "shortest_distances_of_other_pairs_Å": {"Pa–Ge": 3.37, "Ge–Ge": 3.91, "Pa–Pa": 3.98}, "lowest_mixture_of_other_formulas": [{"formula": "PaO2Br", "space_group": "Cmcm", "share_of_atoms": 0.571, "formation_energy_eV_per_atom": -3.259, "structure_is_by_analogy": true}, {"formula": "GeO2", "space_group": "P4_2/mnm", "share_of_atoms": 0.429, "formation_energy_eV_per_atom": -1.818, "structure_is_from": "the Materials Project"}], "energy_above_that_mixture_meV_per_atom": 64}, "structure": {"cell": {"a": 10.325, "b": 6.893, "c": 6.799, "beta": 106.71}, "sites": [["Pa", "4i", 0.249, 0, 0.1462], ["Ge", "4i", 0.365, 0, 0.731], ["O", "4i", 0.2957, 0, 0.4667], ["O", "4i", 0.46, 0, 0.2057], ["O", "8j", 0.1989, 0.3095, 0.1483], ["Br", "4i", 0.0137, 0, 0.7587]], "relaxed_in": "r²SCAN", "before_relaxation": {"source": "a calculated one from the Alexandria database", "space_group": "C2/m", "cell": {"a": 10.394, "b": 6.957, "c": 6.865, "beta": 106.91}, "sites": [["Pa", "4i", 0.2486, 0, 0.1464], ["Ge", "4i", 0.3643, 0, 0.7306], ["O", "4i", 0.2958, 0, 0.4652], ["O", "4i", 0.4595, 0, 0.2052], ["O", "8j", 0.2004, 0.3086, 0.1499], ["Br", "4i", 0.0127, 0, 0.7605]]}}, "notes_on_the_results": {"notes": ["Through its 6 O and 2 Br, Pa shares edges with 3 Pa and 1 Ge, and corners with 4 Ge. Through its 4 O, Ge shares an edge with 1 Pa, and corners with 4 Pa.", "The formation energy is relative to tetragonal Pa, diamond Ge, O₂ molecules and solid Br₂.", "No moments survive from a start with parallel spins.", "The band gap is direct, at a point near k = (0, 0.46, 0). The valence bands are as high at Γ, to within 0.01 eV. Here k is in the reciprocal axes of the conventional cell."]}, "run_times": {"relaxation_and_ground_state": ["The learned potential PET-MAD, first guess at the structure, which DFT may not use (14 atoms): 11 s on 4 vCPUs (AMD EPYC).", "r²SCAN single point, 2 runs (14 atoms): 7 s (24 k-points) and 26 s (48 k-points, spin-polarised) on 4 vCPUs (Intel Xeon).", "r²SCAN single point (14 atoms, 180 k-points): 9 s on 16 vCPUs (Intel Xeon).", "r²SCAN relaxation (14 atoms, 48 k-points, 7 steps): 20 s on 16 vCPUs (Intel Xeon).", "r²SCAN single point with band energies, 2 runs (14 atoms, 48 k-points): 9 s (bands at 65 k-points) and 15 s (bands at 107 k-points) on 16 vCPUs (Intel Xeon).", "r²SCAN+SOC single point with band energies, 2 runs (14 atoms, 24 k-points): 8 s (with a search for the band edges over many further k-points) and 12 s (bands at 13 k-points) on 16 vCPUs (Intel Xeon).", "Together these used 22 vCPU-minutes."]}}